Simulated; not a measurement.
{"formula": "La2MgZn3Ge4", "space_group": "P-4m2", "property": "relaxed structure and formation energy", "method": {"name": "r²SCAN", "program": "dft", "known_error": "On alloys and other crystals with few anions or none in our tests, it missed measured formation enthalpies by 0.05 eV per atom and volumes by 1.5% on average. Its competing phases and elements may have used any of our builds. Put on one zero, their energies agreed within 0.13 meV per atom in nine of ten, but about one magnetic run in fifty ended in another state."}, "notes": ["A learned potential took the relaxation's first steps, and DFT finished it. No distortion of lower symmetry was looked for, except any that an order of spins or orbitals brings, so the crystal may be unstable against one.", "The hull is built from a list of measured and predicted phases of these elements, in the same method. Most of those were relaxed by a learned potential and then loosely by DFT, which in a few left the potential's cell as it was.", "The states at the Fermi level are averaged over about 0.1 eV.", "A label such as Zn1 counts that element's sites, in the structure's order.", "Our list of phases has no other structure of this formula, so none was compared."], "values": {"formation_energy_eV_per_atom": -0.53, "energy_above_hull_meV_per_atom": 41, "cohesive_energy_eV_per_atom": 3.48, "band_gap_eV": 0.0, "states_at_fermi_level_per_eV_per_atom": 0.31, "unenhanced_sommerfeld_coefficient_mJ_per_K2_per_mol_of_atoms": 0.72, "density_g_per_cm3": 6.37, "volume_Å3_per_atom": 20.56, "magnetic_order": "none", "dimensions_of_bonding": 3, "is_polar": false, "nearest_neighbours_Å": {"Zn–Ge": 2.46, "Mg–Ge": 2.67, "La–Ge": 3.27}, "neighbours": {"La": "8 Ge (4 at 3.27 and 4 at 3.41 Å), 7 Zn (4 at 3.36, 2 at 3.55 and 1 at 3.63 Å) and 2 Mg at 3.55 Å", "Mg": "4 Ge at 2.67 Å, 4 Zn at 3.16 Å and 4 La at 3.55 Å", "Zn1": "4 Ge at 2.67 Å, 4 Mg at 3.16 Å and 4 La at 3.55 Å", "Zn2": "5 Ge (1 at 2.46 and 4 at 2.55 Å) and 4 La at 3.36 Å", "Ge1 and Ge2": "4 Zn at 2.55 Å, 4 Ge at 3.16 Å and 4 La at 3.27 Å", "Ge3": "3 Zn (1 at 2.46 and 2 at 2.67 Å), 2 Mg at 2.67 Å and 4 La at 3.41 Å"}, "lowest_mixture_of_other_formulas": [{"formula": "La3Zn4Ge4", "space_group": "Immm", "share_of_atoms": 0.5, "formation_energy_eV_per_atom": -0.694, "structure_is_from": "OQMD"}, {"formula": "La2Zn3Ge6", "space_group": "Cmcm", "share_of_atoms": 0.267, "formation_energy_eV_per_atom": -0.484, "structure_is_from": "the Materials Project"}, {"formula": "Mg2Ge", "space_group": "Fm-3m", "share_of_atoms": 0.15, "formation_energy_eV_per_atom": -0.351, "structure_is_from": "the Materials Project"}, {"formula": "La2Zn6Ge3", "space_group": "P-62m", "share_of_atoms": 0.083, "formation_energy_eV_per_atom": -0.513, "structure_is_from": "the Materials Project"}], "energy_above_that_mixture_meV_per_atom": 41}, "structure": {"cell": {"a": 4.465, "c": 10.314}, "sites": [["La", "2g", 0, 0.5, 0.2677], ["Mg", "1a", 0, 0, 0], ["Zn", "1b", 0.5, 0.5, 0], ["Zn", "2g", 0, 0.5, 0.6195], ["Ge", "1c", 0.5, 0.5, 0.5], ["Ge", "1d", 0, 0, 0.5], ["Ge", "2g", 0, 0.5, 0.8576]], "relaxed_in": "r²SCAN", "before_relaxation": {"source": "a calculated one from the Alexandria database", "space_group": "P-4m2", "cell": {"a": 4.459, "c": 10.52}, "sites": [["La", "2g", 0, 0.5, 0.2653], ["Mg", "1a", 0, 0, 0], ["Zn", "1b", 0.5, 0.5, 0], ["Zn", "2g", 0, 0.5, 0.6219], ["Ge", "1c", 0.5, 0.5, 0.5], ["Ge", "1d", 0, 0, 0.5], ["Ge", "2g", 0, 0.5, 0.8569]]}}, "notes_on_the_results": {"notes": ["The formation energy is relative to double hcp La, hcp Mg, hcp Zn and diamond Ge.", "No lower state came from starting with parallel or opposed spins."]}, "run_times": {"relaxation_and_ground_state": ["The learned potential PET-MAD, first guess at the structure, which DFT may not use (10 atoms): 15 s on 4 vCPUs (AMD EPYC).", "r²SCAN single point, 8 runs (10 atoms): from 9 s (192 k-points, light settings) to 34 s (192 k-points, spin-polarised, light settings) on 4 vCPUs (AMD EPYC), summing to 2.8 min.", "r²SCAN single point, 4 runs (20 atoms, spin-polarised, light settings): from 11 s to 20 s (both of those: 96 k-points) on 16 vCPUs (AMD EPYC), summing to 54 s.", "r²SCAN relaxation, 2 runs (10 atoms, 5 steps): 9 s (196 k-points) and 17 s (432 k-points) on 16 vCPUs (AMD EPYC).", "r²SCAN single point with band energies (10 atoms, 256 k-points, bands at 121 k-points): 12 s on 16 vCPUs (AMD EPYC).", "Together these used 37 vCPU-minutes."]}}